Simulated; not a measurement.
{"what": "The passage of one W atom through monolayer 1T-PtS₂ with two S vacancies, one in each face and as close as they can be.", "series": ["Metals through monolayer 1T-PtS₂ with two S vacancies, one in each face and as close as they can be (the metal changes)", "W through openings in monolayer 1T-PtS₂ (the opening changes)", "W through sheets with two chalcogen vacancies, one in each face and as close as they can be (the sheet changes)"], "method": "Plane-wave PAW DFT in our DFT code, with a smooth cutoff about 570 eV, Gaussian smearing of 0.01 eV, a dipole correction and a search for lower electronic states at each minimum and top. Structures, and every value that names no other method, are from r²SCAN+rVV10 on Γ alone, at its own lattice constant. The values of HSE06+rVV10, rev-vdW-DF2, RPBE are single points at those structures, and not their own minima or saddles. HSE06's rVV10 has our DFT code's own fitted damping. RPBE has no dispersion. Each value under energies includes the change that r²SCAN+rVV10 gave on a Γ-centred 3×3 k-mesh. The periodic cell is neutral, with one guest, and the sheet free-standing, with no substrate, metal film or field. Energies are static, with no zero-point or thermal terms, and with collinear spin and no spin–orbit coupling.", "search": "The learned potential PET-MAD-S 1.6 proposed the structures: it dropped the atom on up to ten spots of each face (or of one, where they're alike) and put it at 16 random places in the sheet, all within 3.3 Å of the defect's middle, and relaxed 11 ways through, of which 1 had its minima relaxed in DFT. The minima and tops given here were then relaxed in r²SCAN+rVV10, with every atom free and the cell fixed, the tops by a climbing elastic band. The atom was also dropped into the widest channel, and straight over the potential's best landing, in r²SCAN+rVV10 itself. The path is the lowest over all those hops, which may be joined through copies by symmetry. Hops that looked far lower than the highest weren't climbed. No search was made for a path on which one of the sheet's atoms goes on in the guest's place, so a lower route may exist.", "lab_check": "The barriers are unchecked, as we found no measured one for a metal's passage through a known opening. Against related measurements, mostly on supported sheets or bulk crystals, r²SCAN+rVV10 missed two of our marks. Taking a top under the free atom's energy plus 0.3 eV as passable, it gave 4 of 5 reported outcomes (3 of them inferred with DFT's help), but not the only one that was blocked, Au at bilayer silica. For K on graphene it gave a binding 46% (0.46 eV) stronger, and a height just over 7% lower, than those on graphite, against marks of 25% and 7%. It met our marks on 6 bond lengths in graphene's holes (1.2% off on average; 4 are EXAFS fits of N-doped carbon powders) and on adatoms' sites and magnetism (5 of 6 right, but not Co's site).", "known_errors": "The search can miss a lower path or minimum. A second one, with other random starts and twice the effort, moved 5 of 58 random cases' barriers by over 0.1 eV: one down by 0.4 eV (53%), and four up by 8 to 14%. Another learned potential led DFT to a barrier over 0.1 eV lower in 2 of 27 (by 4 to 5%), and to such a deeper minimum in 1 of 28 (by 7% of its binding). Cells about twice as large moved 10 barriers by 0.05 eV on average (1.5% of their mean, but 45% of the smallest), and their binding energies by up to 7%, though the cases that depend most on the k-mesh weren't among them. In 4 cases VASP, on the same structures, differed by up to 0.02 eV in the barrier (at most 8%) and up to 0.13 eV in the binding energy (29% of that one).", "definitions": "A minimum counts if the guest has pulled none of the sheet's atoms from its place and lies within 4.1 Å of the defect's axis, or else only where no other was found. A landing is the lowest such one that an atom dropped from that side relaxed into, which can lie within the sheet, or at which the proposed paths stopped at over 1.8 Å from the middle on that side, if the way from there has the same top. A barrier is the path's top over that landing, so it leaves out the energy to get away again afterwards. The binding energy is the free atom's and the empty sheet's, less that of the deepest minimum that counts, which needn't lie on the path. A height is over the sheet's middle plane, as that lies about the atom. The solid metal is bcc W.", "empty_sheet": {"cell": "Pt16S30", "unstrained_lattice_constant_A": 3.524, "faces_are_alike": true, "widest_straight_channel_radius_to_the_nuclei_A": 1.9, "cell_moment_muB": {"r²SCAN+rVV10": 0.0, "HSE06+rVV10": 0.0, "rev-vdW-DF2": 0.0, "RPBE": 0.0}, "highest_filled_and_lowest_empty_level_from_the_upper_vacuum_eV": {"r²SCAN+rVV10": [-6.14, -5.29], "HSE06+rVV10": [-6.33, -5.17]}, "about": "This is the lowest form that was found from starts near the plain cut. One whose atoms have hopped to other sites could be lower.", "largest_move_as_the_opening_relaxed_A": 0.17}, "free_atom_moment_muB": {"r²SCAN+rVV10": 6.0, "HSE06+rVV10": 6.0, "rev-vdW-DF2": 6.0, "RPBE": 6.0}, "outcome": "A trap lies on the path, out of which the atom has to climb about 2.2 eV in r²SCAN+rVV10, more than the barrier from above. In its deepest minimum the guest has taken the site of one Pt, which it has pushed 1.9 Å away. That minimum still counts, as that atom keeps at least half of its bonds.", "energies": {"barrier_from_above_eV": {"r²SCAN+rVV10": 0.1, "HSE06+rVV10": 0.15, "rev-vdW-DF2": 0.1, "RPBE": 0.14}, "binding_energy_eV": {"r²SCAN+rVV10": 6.47, "HSE06+rVV10": 6.29, "rev-vdW-DF2": 6.93, "RPBE": 5.87}, "top_over_the_free_atom_eV": {"r²SCAN+rVV10": -6.04, "HSE06+rVV10": -5.86, "rev-vdW-DF2": -6.5, "RPBE": -5.47}, "top_over_the_deepest_minimum_eV": {"r²SCAN+rVV10": 0.43, "HSE06+rVV10": 0.43, "rev-vdW-DF2": 0.42, "RPBE": 0.4}, "deepest_minimum_over_the_solid_metal_eV": {"r²SCAN+rVV10": 1.89}, "top_over_the_solid_metal_eV": {"r²SCAN+rVV10": 2.32}}, "agreement": {"barrier_from_above": "The 4 functionals span 0.05 eV (50% of r²SCAN+rVV10's value), and agree on the sign.", "binding_energy": "The 4 functionals span 1.06 eV (16% of r²SCAN+rVV10's value), and agree on the sign.", "top_over_the_free_atom": "The 4 functionals span 1.03 eV (17% of r²SCAN+rVV10's value), and agree on the sign."}, "landing_from_above": {"height_A": 0.4, "nearest_neighbours_A": {"Pt": [2.34, 2.62, 2.94], "S": [2.39, 2.43, 2.44]}, "guest_hirshfeld_moment_muB": 0.0, "guest_bader_charge_e": 1.57, "sheet_bonds_opened": ["Pt–S from 2.41 to 3.19 Å", "Pt–S from 2.35 to 3.84 Å", "Pt–S from 2.41 to 3.62 Å"], "largest_move_of_a_sheet_atom_A": 1.78, "cell_moment_muB": {"r²SCAN+rVV10": 0.0, "HSE06+rVV10": 0.0, "rev-vdW-DF2": 0.0, "RPBE": 0.0}, "highest_filled_and_lowest_empty_level_from_the_upper_vacuum_eV": {"r²SCAN+rVV10": [-5.89, -5.64], "HSE06+rVV10": [-6.2, -5.47]}}, "deepest_minimum": {"height_A": 0.18, "nearest_neighbours_A": {"Pt": [2.31, 2.54, 2.94], "S": [2.32, 2.48]}, "guest_hirshfeld_moment_muB": 0.0, "guest_bader_charge_e": 1.5, "sheet_bonds_opened": ["Pt–S from 2.41 to 3.16 Å", "Pt–S from 2.35 to 3.98 Å"], "largest_move_of_a_sheet_atom_A": 1.94, "cell_moment_muB": {"r²SCAN+rVV10": 0.0, "HSE06+rVV10": 0.0, "rev-vdW-DF2": 0.0, "RPBE": 0.0}, "highest_filled_and_lowest_empty_level_from_the_upper_vacuum_eV": {"r²SCAN+rVV10": [-6.02, -5.36], "HSE06+rVV10": [-6.36, -5.21]}}, "top_of_the_path": {"height_A": 0.32, "nearest_neighbours_A": {"Pt": [2.33, 2.54, 2.83], "S": [2.37, 2.51, 2.69]}, "guest_hirshfeld_moment_muB": 0.0, "guest_bader_charge_e": 1.55, "sheet_bonds_opened": ["Pt–S from 2.41 to 3.11 Å", "Pt–S from 2.35 to 3.91 Å", "Pt–S from 2.41 to 3.06 Å"], "largest_move_of_a_sheet_atom_A": 1.78, "cell_moment_muB": {"r²SCAN+rVV10": 0.0, "HSE06+rVV10": 0.0, "rev-vdW-DF2": 0.0, "RPBE": 0.0}, "highest_filled_and_lowest_empty_level_from_the_upper_vacuum_eV": {"r²SCAN+rVV10": [-5.95, -5.55], "HSE06+rVV10": [-6.29, -5.4]}, "energy_of_bending_the_sheet_alone_eV": 5.28}, "lower_minimum_with_an_atom_of_the_sheet_out_of_its_place": {"under_the_deepest_that_counts_eV": 1.7, "height_A": -0.06, "from_the_axis_A": 2.31, "nearest_neighbours_A": {"S": [2.24, 2.35, 2.39, 2.4], "Pt": [2.44, 3.01, 3.04]}, "sheet_bonds_opened": ["Pt–S from 2.41 to 4.70 Å", "Pt–S from 2.41 to 3.63 Å", "Pt–S from 2.35 to 3.20 Å", "Pt–S from 2.35 to 3.27 Å"], "sheet_bonds_made": ["Pt–Pt from 3.18 to 2.57 Å", "Pt–Pt from 3.39 to 2.56 Å"]}, "path": {"about": "From above to below, in r²SCAN+rVV10, without the finer mesh. Energies count from the landing from above, and the images' include the smearing's entropy.", "steps": [{"minimum_eV": 0.0, "height_A": 0.4, "nearest_neighbours_A": {"Pt": [2.34, 2.62, 2.94], "S": [2.39, 2.43, 2.44]}}, {"hop": "climbed", "top_eV": 0.14, "images_height_A": [0.4, 0.32, 0.18, 0.06, 0.02, 0.23, 0.4, 0.11, -0.06], "images_eV": [0.0, 0.14, -0.31, -0.03, -0.15, -0.15, -0.91, -1.75, -2.03], "images_cell_moment_muB": [0.0, 0.0, 0.0, 0.0, 0.0, 0.0, 0.0, 2.0, 2.0], "its_dips_relaxed": [{"minimum_eV": -0.33, "height_A": 0.18, "nearest_neighbours_A": {"Pt": [2.31, 2.54, 2.94], "S": [2.31, 2.49]}}]}, {"minimum_eV": -2.03, "height_A": -0.06, "nearest_neighbours_A": {"S": [2.24, 2.35, 2.39, 2.4], "Pt": [2.44, 3.01, 3.04]}}, {"hop": "climbed", "top_eV": -1.11, "images_height_A": [-0.06, 0.05, 0.12, 0.14, 0.26], "images_eV": [-2.03, -1.92, -1.41, -1.11, -1.42], "images_cell_moment_muB": [2.0, 2.0, 0.0, 0.0, 0.0]}, {"minimum_eV": -1.42, "height_A": 0.26, "nearest_neighbours_A": {"S": [2.24, 2.25, 2.26], "Pt": [2.31, 2.83, 2.93]}}, {"hop": "climbed", "top_eV": -0.92, "images_height_A": [0.26, 0.25, 0.13, 0.03, 0.06], "images_eV": [-1.42, -1.24, -0.92, -1.57, -2.03], "images_cell_moment_muB": [0.0, 0.0, 0.0, 2.0, 2.0]}, {"minimum_eV": -2.03, "height_A": 0.06, "nearest_neighbours_A": {"S": [2.24, 2.35, 2.39, 2.4], "Pt": [2.44, 3.01, 3.04]}}, {"hop": "climbed", "top_eV": 0.14, "images_height_A": [0.06, -0.08, -0.16, -0.23, -0.13, -0.19, -0.21, -0.32, -0.4], "images_eV": [-2.03, -1.76, -1.02, -0.16, 0.08, -0.12, -0.31, 0.14, 0.0], "images_cell_moment_muB": [2.0, 2.0, 0.0, 0.0, 0.0, 0.0, 0.0, 0.0, 0.0], "its_dips_relaxed": [{"minimum_eV": -0.33, "height_A": -0.18, "nearest_neighbours_A": {"Pt": [2.31, 2.54, 2.94], "S": [2.31, 2.49]}}]}, {"minimum_eV": 0.0, "height_A": -0.4, "nearest_neighbours_A": {"Pt": [2.34, 2.62, 2.94], "S": [2.39, 2.43, 2.44]}}], "crosses_this_far_from_the_axis_A": 1.1}, "structures": {"about": "Cartesian positions in Å, from r²SCAN+rVV10, of the guest and of 24 of the sheet's atoms about its way.", "cell": [[14.094, 0.0, 0.0], [-7.047, 12.206, 0.0], [0.0, 0.0, 16.0]], "empty": ["Pt -0.80 1.38 0.00", "Pt -2.62 4.54 0.00", "S -0.84 3.47 1.19", "S -2.58 2.47 -1.19", "Pt 0.80 -1.38 0.00", "S 2.58 -2.47 1.19", "S 0.84 -3.47 -1.19", "Pt 2.59 1.50 -0.08", "S 4.33 0.50 1.22", "S 2.55 -0.49 -1.29", "Pt 0.87 4.53 -0.05", "S 2.60 3.50 1.22", "S 0.85 2.45 -1.29", "S -0.89 5.57 -1.29", "Pt 4.35 -1.51 -0.05", "S -4.42 -2.55 1.22", "Pt -4.35 1.51 0.05", "S -2.55 0.49 1.29", "S -4.33 -0.50 -1.22", "S -4.38 3.56 1.29", "Pt -0.87 -4.53 0.05", "Pt -2.59 -1.50 0.08", "S -0.85 -2.45 1.29", "S -2.60 -3.50 -1.22"], "landing_from_above": ["W -0.69 0.84 0.40", "Pt -0.97 1.77 -1.73", "Pt -2.67 4.44 -0.04", "S -0.78 3.17 1.14", "S -3.07 2.59 -1.56", "Pt 1.06 -1.09 0.12", "S 2.81 -2.60 1.38", "S 0.85 -3.34 -0.94", "Pt 2.64 1.36 -0.16", "S 4.33 0.43 1.23", "S 2.76 -0.62 -1.35", "Pt 0.90 4.40 -0.12", "S 2.62 3.39 1.14", "S 1.20 2.51 -1.67", "S -0.89 5.46 -1.28", "Pt 4.45 -1.61 0.00", "S -4.51 -2.67 1.41", "Pt -4.50 1.52 0.00", "S -2.85 0.63 1.42", "S -4.38 -0.58 -1.13", "S -4.46 3.54 1.23", "Pt -0.89 -4.54 0.16", "Pt -2.63 -1.37 0.30", "S -0.66 -1.25 1.64", "S -2.58 -3.40 -0.99"], "deepest_minimum": ["W -0.75 0.82 0.16", "Pt -0.90 1.94 -1.86", "Pt -2.64 4.46 -0.05", "S -0.75 3.13 1.07", "S -3.07 2.61 -1.56", "Pt 0.85 -1.16 0.18", "S 2.73 -2.59 1.39", "S 0.90 -3.39 -1.02", "Pt 2.64 1.45 -0.12", "S 4.29 0.48 1.28", "S 2.61 -0.58 -1.22", "Pt 0.92 4.45 -0.14", "S 2.61 3.47 1.18", "S 1.29 2.60 -1.73", "S -0.89 5.50 -1.30", "Pt 4.38 -1.57 0.05", "S -4.52 -2.64 1.38", "Pt -4.46 1.52 0.04", "S -2.67 0.56 1.43", "S -4.39 -0.54 -1.13", "S -4.39 3.55 1.28", "Pt -0.85 -4.45 0.17", "Pt -2.64 -1.42 0.23", "S -0.84 -2.34 1.40", "S -2.60 -3.43 -1.08"], "top_of_the_path": ["W -0.75 0.70 0.32", "Pt -0.92 1.80 -1.73", "Pt -2.66 4.43 -0.04", "S -0.78 3.09 1.11", "S -3.05 2.57 -1.54", "Pt 1.01 -1.11 0.07", "S 2.81 -2.60 1.38", "S 0.88 -3.36 -0.98", "Pt 2.66 1.39 -0.17", "S 4.32 0.44 1.23", "S 2.75 -0.61 -1.35", "Pt 0.91 4.40 -0.13", "S 2.62 3.40 1.15", "S 1.25 2.54 -1.70", "S -0.89 5.45 -1.28", "Pt 4.44 -1.60 0.00", "S -4.53 -2.65 1.39", "Pt -4.50 1.53 0.03", "S -2.83 0.57 1.45", "S -4.42 -0.55 -1.15", "S -4.45 3.55 1.26", "Pt -0.87 -4.46 0.21", "Pt -2.68 -1.37 0.22", "S -0.73 -1.70 1.52", "S -2.58 -3.40 -1.02"]}, "run_times": ["relaxation with r²SCAN+rVV10 in our DFT code (3 atoms): 8 s on 8 vCPUs (AMD EPYC).", "starting structures, relaxed by the learned potential PET-MAD-S 1.6 (46 atoms): 41 s on 4 vCPUs (AMD EPYC).", "r²SCAN+rVV10 relaxations in our DFT code, with searches for lower electronic states, 29 runs (46 to 47 atoms): 76 to 682 s each on 16 vCPUs (AMD EPYC, Intel Xeon).", "a search for resting places and paths, by the learned potential PET-MAD-S 1.6 (47 atoms): 1,545 s on 8 vCPUs (AMD EPYC).", "r²SCAN+rVV10 climbing elastic band in our DFT code, with a search for lower electronic states at its top, 4 runs (47 atoms): 723 to 1,626 s each on 16 vCPUs (AMD EPYC, Intel Xeon).", "single points in our DFT code, with searches for lower electronic states, by r²SCAN+rVV10, rev-vdW-DF2, RPBE, 5 runs (1 to 47 atoms): 76 to 631 s each on 16 vCPUs (AMD EPYC).", "HSE06+rVV10 single point in our DFT code, started from r²SCAN+rVV10's, with searches for lower electronic states, 5 runs (1 to 47 atoms): 13 to 59 s each on one H200.", "single points in our DFT code, with searches for lower electronic states, by r²SCAN+rVV10 (46 atoms): 350 s on 16 vCPUs (AMD EPYC).", "r²SCAN+rVV10 relaxation of the solid metal in our DFT code (1 atoms): 15 s on 8 vCPUs (AMD EPYC)."]}